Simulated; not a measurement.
{"formula": "SnIrTe", "space_group": "P2_1", "property": "electric field gradients and quadrupole couplings", "method": {"name": "r²SCAN", "program": "dft", "known_error": "These runs use's own PAW data, which differ from the ground state's."}, "notes": ["The gradients are for atoms at rest. Vzz is the tensor's principal value of largest size. A coupling is the size of eQVzz/h, for the isotope's tabulated quadrupole moment Q (Stone, IAEA, INDC(NDS)-0833, 2021). A site's number counts its element's sites in the structure's order.", "Spin–orbit coupling is left out, which can move the gradients at and beside Sn, Ir and Te. In our tests it moved some heavy elements' by next to nothing, and Bi's in Bi₂Se₃ by over half.", "The remaining notes are on the crystal's structure and ground state.", "With spin–orbit coupling a gap in r²SCAN is usually too narrow, so it needn't be nearer the real one than the gap without."], "caution": "The crystal's structure or ground state is in some doubt; see the notes after the results.", "structure": {"cell": {"a": 6.708, "b": 6.606, "c": 6.804, "beta": 115.21}, "sites": [["Sn", "2a", 0.1429, 0, 0.1324], ["Sn", "2a", 0.352, 0.4944, 0.4219], ["Ir", "2a", 0.2652, 0.1446, 0.5452], ["Ir", "2a", 0.2793, 0.6477, 0.0387], ["Te", "2a", 0.1496, 0.7702, 0.6282], ["Te", "2a", 0.3414, 0.2757, 0.9317]], "relaxed_in": "r²SCAN", "starting_structure": "a calculated one from the Alexandria database"}, "values": {"sites": {"Sn1": {"Vzz_1e21_V_per_m2": 24.8, "asymmetry": 0.6}, "Sn2": {"Vzz_1e21_V_per_m2": -32.6, "asymmetry": 0.27}, "Ir1": {"Vzz_1e21_V_per_m2": 15.3, "asymmetry": 0.17, "Vzz_axis": "at 72° to its shortest bond (to Te)", "isotope": "191Ir", "quadrupole_coupling_size_MHz": 302, "highest_NQR_line_MHz": 152}, "Ir2": {"Vzz_1e21_V_per_m2": 18.4, "asymmetry": 0.67, "Vzz_axis": "at 71° to its shortest bond (to Te)", "isotope": "191Ir", "quadrupole_coupling_size_MHz": 364, "highest_NQR_line_MHz": 195}, "Te1": {"Vzz_1e21_V_per_m2": -17.7, "asymmetry": 0.16}, "Te2": {"Vzz_1e21_V_per_m2": 17.8, "asymmetry": 0.68}}}, "ground_state": {"method": "r²SCAN", "program": "dft", "energy_above_hull_meV_per_atom": 17, "magnetic_order": "none"}, "notes_on_the_results": {"notes": ["By Löwdin's projections in the DFT code, Ir1's d orbitals hold 8.17 electrons, and dxy + dx²−y² − (dxz + dyz)/2 − dz² is +0.08, with z along the axis of Vzz; Ir2's d orbitals hold 8.16 electrons, and dxy + dx²−y² − (dxz + dyz)/2 − dz² is +0.10, with z along the axis of Vzz. These counts move charge from anions to cations, so they compare only between sites with like neighbours, and to about 0.03 electron. A positive imbalance makes Vzz more positive, but uneven p orbitals, which aren't counted, often outweigh it.", "The gradient at Ir1 and Ir2 is less sure than the known error says.", "The remaining notes are on the crystal's structure and ground state.", "Another structure of this formula, one from Alexandria in space group P2_1/c, lies 15 meV per atom below the crystal.", "Without spin–orbit coupling, a narrow gap in r²SCAN of a compound of Sb, Te, Hg or Tl can be too wide as well as too narrow."]}, "run_times": {"this_property": ["r²SCAN single point with electric field gradients (12 atoms, 150 k-points): 29 s on 4 vCPUs (Intel Xeon).", "r²SCAN single point (12 atoms, 150 k-points): 50 s on 4 vCPUs (AMD EPYC).", "Together these used 5.3 vCPU-minutes."]}}